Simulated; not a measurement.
{"step": "C–H + H in a bond of the channel → bare C + H₂, in a cell of charge +1", "site": "a dangling bond on C, backed by three Si", "place": "0.8 Å into the 4H-SiC from interface 2, the C face, (000-1), of 4H-SiC under SiO₂", "stack": "SiO₂ on the polar faces of 4H-SiC", "series": ["H that takes the H off one passivated site (at H184, a dangling bond on C, backed by three Si) in a stack of SiO₂ on the polar faces of 4H-SiC, by that H", "the step X–H + H in a bond of the channel → bare X + H₂, in a cell of charge +1 (X is the site's own atom), at the dangling bonds in a stack of SiO₂ on the polar faces of 4H-SiC"], "model": "The clean cell has 282 atoms and is 11.1 × 11.1 Å in the plane. It repeats 15 Å of 4H-SiC and 11 Å of amorphous SiO₂, with no vacuum. In the plane the 4H-SiC has r²SCAN's lattice constant (a = 3.078 Å). The film is one small, fully bonded network of about 2.2 g/cm³, which stands in for the glass. Interface 1 has 11 Si–O bonds to the film, with one C adatom on three Si. Interface 2 has eight C–Si and three C–O bonds to the film. The cell is one of 48 networks that were annealed by switching bonds under a model of springs, with eight H atoms on chosen sorts of site. The learned potential PET-MAD relaxed the lowest, and r²SCAN chose among eight for a low energy, a clean gap, a small field in the channel and a usual density. The cell was aged until 47 anneals and pushes with PET-MAD proposed nothing that r²SCAN put 0.01 eV lower. r²SCAN then relaxed its atoms and its period. A real interface has many local structures, and this is only one.", "method": "Plane-wave PAW DFT in our DFT code, with waves that fade out about a cutoff of 510 eV and end at 561, the one k-point (¼, ¼, ¼) and 0.01 eV of Gaussian smearing. A model of springs sketched routes for this step, with its possible partners and the sides from which they meet. A learned potential followed those, and proposed 2 routes. The meta-GGA r²SCAN took a single point at each one's top, and relaxed the ends of each, with all atoms free in a fixed lattice. It ran a climbing-image nudged elastic band of five inner images on 2 of them, and the one with about the lowest top is given, with a preference for the named bonds and for low ends. The screened hybrid HSE06 then relaxed that route's ends and band again. The values in the double range-separated hybrid HISS are single points on HSE06's structures. A charge's periodic images are removed by this study's own solution of Komsa and Pasquarello's model for layered dielectrics. A band edge is the bulk's in the same functional, lined up by the potential in its layer. Every functional's start, top and end were solved with a search for lower electronic states. This is one step at one site of one model, and another mechanism can be lower. The energies have no vibrations, tunnelling or temperature.", "known_errors": "Against 10 measured activation energies of H₂'s reaction with dangling bonds and of the H's loss, with zero-point terms, HSE06 was 0.35 eV off on average (16% of their size). That missed our marks, but beat predicting no change between like cases. The others' mean misses were: HISS 0.36 eV (17%), r²SCAN 0.39 eV (18%). At the Si and Ge of a channel, its barriers counted from H₂ in the gas were on average 0.33 eV too low (21%), and its energies to free an H atom 0.48 eV too high (18%). Some of the measured barriers count from H₂ dissolved in the oxide, which could move that first error by 0.1 eV (6%) either way. Those are all in Si, SiGe, SiC or SiO₂, and no other material's, passivant's or step's energy was checked. This stack's HSE06 barrier for holes from 4H-SiC into amorphous SiO₂, at its (0001) face, is 0.64 eV (23%) under the median of 4 laboratories' measurements, which span 1.1 eV. This stack's HSE06 barrier for electrons from the valence edge of 4H-SiC into amorphous SiO₂, at its (0001) face, is 0.72 eV (12%) under one laboratory's measurement. In 162 cases drawn at random, a wider search from another seed found a top over 0.1 eV lower in r²SCAN for 11, by up to 1.05 eV (65% of its barrier). In 124 cases, VASP's r²SCAN barrier on the same structures differed by 0.01 eV on average (0.9%). A site alone was relaxed once from the clean stack's structure, with no search for lower forms. ", "notes": ["In HSE06 and r²SCAN the program warned that an end may lie above its minimum, which would make the barrier from it too low.", "In HSE06 the path from the end has to climb at least 1.25 eV out of a well past the top, which is more than its barrier. So no rate is given that way.", "In HSE06 the path passes a well of at least 1.25 eV, so it is more than one step, and only one of its tops was climbed.", "In HSE06 the path dips at least 0.92 eV under its start on that side of the top, so the barrier from that dip is higher.", "In r²SCAN the path from the end has to climb at least 1.18 eV out of a well past the top, which is more than its barrier. So no rate is given that way.", "In r²SCAN the path passes a well of at least 1.18 eV, so it is more than one step, and only one of its tops was climbed.", "In r²SCAN the path dips at least 1.18 eV under its start on that side of the top, so the barrier from that dip is higher.", "In r²SCAN the top has a hole in the stack's own bands, or on atoms further from the site. Its energy then may depend on this thin cell, so no barrier or reaction energy uses it.", "In r²SCAN the end has a hole in the stack's own bands, or on atoms further from the site. Its energy then may depend on this thin cell, so no barrier or reaction energy uses it."], "conventions": "The reaction energy is the end's less the start's. Each is this route's own local minimum, with the reactants or the products side by side, and their lowest form can lie well under it. Atoms keep their numbers in the clean stack, but for added ones and the site's own H, which follow those, and z runs across the layers. Each near atom is given in one periodic image, so a bond may cross the cell's edge. An IAO charge is an atom's charge in our DFT code's intrinsic atomic orbitals. This thin cell's gap is wider than the bulk's, so it can hold a carrier on atoms that it would leave in a thick layer.", "bonds_in_HSE06": {"broken": ["C7–H284", "C9–H283", "Si23–H284"], "formed": ["C7–Si23", "H283–H284"]}, "barrier_eV": {"HSE06": 2.11, "HISS": 2.3}, "reverse_barrier_eV": {"HSE06": 0.42, "HISS": 0.4}, "reaction_energy_eV": {"HSE06": 1.69, "HISS": 1.9}, "eV over the neutral dangling bond alone, H₂ in the gas and a hole at the valence edge of 4H-SiC": {"start": {"HSE06": -1.55, "HISS": -1.83, "r²SCAN": -1.01}, "top": {"HSE06": 0.57, "HISS": 0.46}, "end": {"HSE06": 0.14, "HISS": 0.07}}, "agreement_of_the_functionals": {"spread_of_the_barrier": "0.19 eV, or 9% of HSE06's barrier", "all_give_the_reaction_energy_one_sign": true}, "paths": {"HSE06": {"distance_along_it_angstrom": [0.0, 0.93, 2.52, 3.78, 4.65, 6.44, 9.24], "uncorrected_energy_eV": [0.0, 0.33, -0.41, -0.92, -0.02, 2.14, 1.74], "lengths_angstrom": {"C7–Si23": [2.39, 1.95, 1.89, 1.91, 1.89, 1.89, 1.89], "C7–H284": [1.12, 1.77, 3.12, 4.12, 3.64, 4.13, 5.06], "C9–H283": [1.09, 1.09, 1.11, 1.11, 1.18, 2.74, 4.87], "Si23–H284": [1.71, 1.66, 2.63, 3.54, 3.0, 3.87, 5.23], "H283–H284": [2.26, 1.64, 1.44, 1.61, 1.11, 0.74, 0.74]}}, "r²SCAN": {"note": "These energies are of the electronic state that the band followed. With the atoms unmoved, the search for lower states lowered the end by 0.11 eV. Only the start, top and end were searched.", "distance_along_it_angstrom": [0.0, 1.81, 3.76, 4.96, 7.06, 8.54, 10.01], "uncorrected_energy_eV": [0.0, -0.19, -1.18, -0.43, 1.83, 1.6, 1.43], "lengths_angstrom": {"C7–Si23": [2.52, 1.91, 1.92, 1.89, 1.89, 1.9, 1.9], "C7–H284": [1.12, 2.54, 4.28, 3.6, 4.11, 4.7, 5.08], "C9–H283": [1.09, 1.11, 1.1, 1.12, 2.59, 3.63, 4.82], "Si23–H284": [1.69, 2.24, 3.92, 2.96, 3.83, 4.67, 5.24], "H283–H284": [2.32, 1.51, 1.81, 1.44, 0.74, 0.74, 0.74]}}}, "hydrogen's_vibrations_in_r²SCAN": {"moving_atoms_with_all_others_held": ["H283", "H284"], "harmonic_modes_per_cm": {"start": [674, 930, 981, 1127, 2732, 2945], "top": ["250i", 310, 432, 532, 703, 4327], "end": [186, 196, 215, 273, 318, 4417]}, "zero_point_energy_to_add_eV": {"barrier": {"H": -0.191, "D": -0.135}, "reverse_barrier": {"H": 0.043, "D": 0.031}, "reaction_energy": {"H": -0.234, "D": -0.166}}}, "electrons_in_HSE06": {"gap of 4H-SiC, eV": 3.13, "start": {"iao_charges": {"H283": 0.22, "H284": 0.18, "C9": -1.0, "C7": -0.96, "Si23": 1.14}, "localised orbitals over the valence edge of 4H-SiC": [{"eV": 3.13, "spin": "both", "filling": 0.0, "largest_shares": {"Si23": 0.14, "Si56": 0.05, "C38": 0.04, "C7": 0.04}}]}, "top": {"iao_charges": {"H283": 0.03, "H284": -0.01, "C9": -0.57, "C7": -1.07, "Si23": 1.07}, "localised orbitals over the valence edge of 4H-SiC": [{"eV": 0.34, "spin": "both", "filling": 0.0, "largest_shares": {"C9": 0.52}}]}, "end": {"iao_charges": {"H283": 0.01, "H284": -0.01, "C9": -0.56, "C7": -1.06, "Si23": 1.07}, "localised orbitals over the valence edge of 4H-SiC": [{"eV": 0.31, "spin": "both", "filling": 0.0, "largest_shares": {"C9": 0.54}}]}}, "ends_in_HSE06": {"start": [{"atom": "H283", "bonds_angstrom": {"C9": 1.094}}, {"atom": "H284", "bonds_angstrom": {"C7": 1.117, "Si23": 1.709}, "bond_angles_degrees": [113.9]}, {"atom": "C9", "bonds_angstrom": {"H283": 1.094, "Si23": 1.84, "Si25": 1.876, "Si22": 1.879}, "bond_angles_degrees": [105.6, 107.4, 109.1, 109.3, 109.7, 115.4]}, {"atom": "C7", "bonds_angstrom": {"H284": 1.117, "Si20": 1.948, "Si195": 1.967, "Si19": 1.969}, "bond_angles_degrees": [80.4, 84.1, 107.0, 117.7, 124.3, 136.9]}, {"atom": "Si23", "bonds_angstrom": {"H284": 1.709, "C10": 1.808, "C38": 1.819, "C9": 1.84}, "bond_angles_degrees": [72.6, 111.2, 113.8, 114.9, 117.2, 118.7]}], "end": [{"atom": "H283", "bonds_angstrom": {"H284": 0.744}}, {"atom": "H284", "bonds_angstrom": {"H283": 0.744}}, {"atom": "C9", "bonds_angstrom": {"Si23": 1.857, "Si22": 1.868, "Si25": 1.87}, "bond_angles_degrees": [115.0, 118.8, 120.9]}, {"atom": "C7", "bonds_angstrom": {"Si23": 1.888, "Si20": 1.915, "Si19": 1.934, "Si195": 1.944}, "bond_angles_degrees": [102.5, 104.6, 107.0, 107.1, 112.5, 121.8]}, {"atom": "Si23", "bonds_angstrom": {"C10": 1.853, "C9": 1.857, "C7": 1.888, "C38": 1.92}, "bond_angles_degrees": [92.4, 110.2, 111.2, 111.8, 114.4, 115.7]}]}, "near_atoms_in_HSE06_angstrom": {"start": {"H284": [-2.27, 1.09, 2.12], "H283": [-0.18, 0.85, 1.29], "O258": [1.0, -1.55, 0.94], "O255": [-2.34, -0.03, -0.23], "O263": [-1.21, -2.17, -0.55], "Si201": [2.36, -0.59, 0.65], "O242": [2.4, 0.75, -0.28], "O249": [-1.39, 2.26, -0.07], "C9": [-0.2, 0.81, 2.39], "Si22": [-0.66, -0.92, 2.95], "C6": [0.71, -2.04, 2.31], "Si195": [-2.81, 1.45, 0.06], "C5": [-2.33, -1.45, 2.22], "Si25": [1.53, 1.22, 3.0], "Si23": [-1.28, 2.16, 3.02], "Si196": [-1.12, 3.79, 0.41], "C7": [-3.31, 1.46, 1.96], "C14": [1.95, 2.97, 2.39], "O275": [-3.91, 1.81, -1.03], "C10": [-1.08, 3.8, 2.29], "Si19": [-3.7, -0.28, 2.82], "O276": [0.75, 1.5, -4.29], "C37": [-0.65, -0.94, 4.82], "Si28": [0.64, 4.25, 2.94], "C40": [1.5, 1.26, 4.86], "C38": [-1.51, 2.03, 4.82], "Si20": [-4.49, 2.77, 2.78], "Si56": [0.23, 2.51, 5.48], "Si26": [-2.38, 5.01, 2.92], "Si53": [-2.8, 3.27, 5.43]}, "top, those over 0.1 Å from the start": {"H284": [0.0, 0.0, 0.0], "H283": [0.11, 0.74, -0.05], "O258": [1.09, -1.66, 0.93], "O255": [-2.44, -0.02, -0.19], "O242": [2.5, 0.72, -0.31], "C9": [-0.25, 0.8, 2.66], "Si195": [-2.81, 1.47, 0.18], "Si23": [-1.59, 2.08, 2.85], "C7": [-3.22, 1.53, 2.08], "O275": [-3.92, 1.84, -0.93]}, "end, those over 0.1 Å from the start": {"H284": [-0.27, 0.04, -1.75], "H283": [0.25, 0.41, -2.13], "O258": [0.91, -1.46, 0.96], "C9": [-0.26, 0.81, 2.69], "Si195": [-2.76, 1.45, 0.2], "Si23": [-1.59, 2.09, 2.88], "C7": [-3.21, 1.53, 2.09], "O275": [-3.88, 1.78, -0.91]}}, "other_routes_in_r²SCAN": ["Its top lies 1.23 eV under the given one's, and in it C9–H283 doesn't change as named and H283–H284 doesn't change as named."], "run_times": ["r²SCAN relaxation in our DFT code (282 atoms): 48 s on 16 vCPUs (AMD EPYC).", "r²SCAN single point with a search for lower states in our DFT code, 5 runs (281 to 283 atoms): 100 to 881 s each on 16 vCPUs (AMD EPYC, Intel Xeon).", "sketches of the reaction's routes from a model of springs: 3 s on 2 vCPUs (Intel Xeon).", "searches for saddles and their ends with a learned potential, and not DFT (283 atoms): 35 s on one shared H100.", "r²SCAN single point in our DFT code, 2 runs (283 atoms): 31 to 34 s each on 16 vCPUs (AMD EPYC).", "r²SCAN relaxation of a reaction's end in our DFT code, 7 runs (281 to 283 atoms): 74 to 189 s each on 16 vCPUs (AMD EPYC, Intel Xeon).", "r²SCAN elastic band in our DFT code, 2 runs (283 atoms): 664 to 2,012 s each on 16 vCPUs (Intel Xeon).", "HSE06 single point with a search for lower states in our DFT code, 7 runs (281 to 283 atoms): 28 to 36 s each on one H200.", "HSE06 relaxation in our DFT code (282 atoms): 221 s on 16 vCPUs (AMD EPYC).", "HSE06 relaxation of a reaction's end in our DFT code, 3 runs (281 to 283 atoms): 14 to 26 s each on one H200.", "HSE06 elastic band in our DFT code (283 atoms): 119 s on one H200.", "HISS single point with a search for lower states in our DFT code, 5 runs (281 to 283 atoms): 42 to 66 s each on one H200.", "r²SCAN displacements of hydrogen in our DFT code, 3 runs (283 atoms): 177 to 354 s each on 16 vCPUs (AMD EPYC, Intel Xeon)."]}